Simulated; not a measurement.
{"formula": "C3H9ClN2O2", "space_group": "P2_1", "property": "refractive index and optical absorption", "method": {"name": "r²SCAN+rVV10 by independent particles, moved to HSE06's gap, without excitons, local fields, phonons or spin–orbit coupling", "program": "dft", "known_error": "In our tests on three crystals of molecules or rare-gas atoms the refractive index was 6 to 9% too high, partly because their relaxed cells are denser than the measured ones."}, "notes": ["The onsets rest on HSE06's gap, which is too narrow in such crystals, and leave out excitons, which lower a real edge and so take back much of that error, or reverse it. In our two tests, that gap lay 0.3 and 0.4 eV above the measured edge of absorption.", "Coordinates of k are in the reciprocal axes of the conventional cell.", "The remaining notes are on the crystal's structure and ground state.", "In a crystal of molecules, the gap in r²SCAN+rVV10 was typically 35 to 45% narrower than by G₀W₀ in our tests."], "caution": "The crystal's structure or ground state is in some doubt; see the notes after the results.", "structure": {"cell": {"a": 7.686, "b": 4.993, "c": 8.05, "beta": 96.24}, "sites": [["C", "2a", 0.0322, 0, 0.3069], ["C", "2a", 0.1187, 0.3043, 0.7297], ["C", "2a", 0.1795, 0.2782, 0.9147], ["H", "2a", 0.0773, 0.1065, 0.6832], ["H", "2a", 0.0674, 0.2119, 0.9777], ["H", "2a", 0.1972, 0.7391, 0.2055], ["H", "2a", 0.2201, 0.4044, 0.5113], ["H", "2a", 0.3401, 0.4901, 0.0651], ["H", "2a", 0.2899, 0.0419, 0.279], ["H", "2a", 0.2803, 0.1226, 0.9315], ["H", "2a", 0.3629, 0.2489, 0.6491], ["H", "2a", 0.3163, 0.5747, 0.6762], ["O", "2a", 0.0104, 0.22, 0.3722], ["O", "2a", 0.2447, 0.5285, 0.9773], ["N", "2a", 0.1855, 0.9153, 0.2652], ["N", "2a", 0.2641, 0.3918, 0.6361], ["Cl", "2a", 0.5168, 0.8972, 0.7035]], "relaxed_in": "r²SCAN+rVV10", "starting_structure": "a measured one from the Crystallography Open Database"}, "values": {"refractive_index_at_long_wavelengths": 1.6, "electronic_permittivity": 2.55, "refractive_index_at_589_nm": 1.61, "refractive_index_at_589_nm_by_polarisation": {"perpendicular to the ab plane": 1.57, "along a": 1.63, "along b": 1.64}, "birefringence_at_long_wavelengths": 0.067, "birefringence_at_589_nm": 0.071, "abbe_number": 57, "onset_of_direct_absorption_at_1_per_μm_eV": 6.68, "onset_above_band_gap_eV": 0.04, "onset_of_direct_absorption_at_10_per_μm_eV": 6.74, "direct_absorption_at_589_nm_per_μm": 0, "efficiency_of_an_ideal_solar_cell_0.5_μm_thick_by_direct_absorption_percent": 0.0}, "ground_state": {"method": "r²SCAN+rVV10", "program": "dft", "energy_above_hull_meV_per_atom": 132, "magnetic_order": "none"}, "notes_on_the_results": {"notes": ["Every transition is moved up by 1.17 eV, which makes the least direct gap 6.68 eV, as in HSE06. The band gap in HSE06 is 6.64 eV, and without phonons nothing is absorbed between the two.", "The transition across r²SCAN+rVV10's least direct gap, at a point near k = (0.02, 0.4, −0.02), is weak: its Kane energy 2|p|²/m is 0.41 eV, as a mean over polarisations. That is summed over the 2 transitions within about 0.03 eV of the lowest. The first transition at that point whose mean Kane energy is 1 eV or more lies 2.15 eV higher. But absorption is strong just above that gap, so the transition across the least direct gap doesn't describe the edge.", "The polarisations' onsets lie close together: their spread, from where one reaches 1 per μm to where all do, is 0.03 eV.", "Up to 14 eV, the mean ε₂, smoothed by 0.1 eV, has peaks of 1.8 at 7.4 eV, 2.5 at 9.8 eV and 2.8 at 11.7 eV.", "The remaining notes are on the crystal's structure and ground state.", "The crystal's relaxation moved far from the starting structure."]}, "run_times": {"this_property": ["HSE06 single point with band energies (34 atoms, 18 k-points, bands at 8 k-points): 22 s on 16 vCPUs (AMD EPYC).", "r²SCAN+rVV10 single point with independent-particle optics (34 atoms, 54 k-points, 133 bands, k·p interpolation between the k-points): 23 s on 16 vCPUs (AMD EPYC).", "r²SCAN+rVV10 single point with independent-particle optics (34 atoms, 54 k-points, 1 k-point for the optics, 58 empty bands): 22 s on 16 vCPUs (AMD EPYC).", "Together these used 18 vCPU-minutes."]}}